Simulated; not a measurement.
{"property": "adsorption energy", "adsorbate": "HNMe2", "adsorbate_name": "dimethylamine", "adsorbate_formula": "C2H7N", "surface": "dried amorphous SiO₂, with strained, exposed Si and 1.4 free OH per nm²", "series": ["Adsorption of ammonia and the methylamines on dried amorphous SiO₂, with strained, exposed Si and 1.4 free OH per nm², changing the number of methyl groups", "Adsorption of HNMe2 on amorphous SiO₂, changing how the surface is ended"], "definition": "The energy of the slab with one adsorbate, less those of the relaxed clean slab and the free adsorbate, so that a negative one means binding. It has no zero-point, thermal or spin–orbit term.", "method": "Plane-wave PAW DFT, with a dipole correction and Gaussian smearing of 0.01 eV, extrapolated to none. r²SCAN+rVV10 relaxed the slabs at a cutoff of 570 eV with the Γ point. rev-vdW-DF2, RPBE-D3, HSE06-D3 and ωB97M-V are self-consistent single points on those structures, at 510 eV (570 for ωB97M-V). D3 is the dftd3 library's, with zero damping for RPBE and Becke–Johnson damping for HSE06. The free adsorbate is in a box, at Γ, relaxed from a conformer that the learned potential OrbMol chose. The DFT code's cutoffs are the middle of a smooth edge, and its single points have its search for lower electronic states. The slab's runs have no spin, and that with the adsorbate was tested for a magnetic state.", "slab": "The slab was cut from a glass that the learned potential PET-MAD-S 1.6 quenched from the melt, and that r²SCAN+rVV10 relaxed to zero stress. Its lower part is held, and the cut bonds there are capped with H or OH. That potential chose which silanols to condense, and annealed the top, and r²SCAN+rVV10 then chose among several forms. Its cell has 58 O, 29 Si and 8 H, and one adsorbate on one side, which is 0.69 per nm².", "search": "The learned potential PET-MAD with D3 proposed poses from 80 starts and 48 further moves. DFT took a few steps in 8 trials, and went on to relax 4. The search was for the whole molecule, and didn't look for its reactions, whose products may lie much lower. Starts were put in contact, so a barrier may lie between the gas and a structure here.", "known_errors": "Against 14 measured energies of small molecules on hydroxylated silica, r²SCAN+rVV10 failed our check. It missed them by 0.51 eV on average (95% of their mean), mostly binding too strongly, and changes between like cases by 0.30 eV (326%). The other methods' errors in the energies were 83% in rev-vdW-DF2, 78% in RPBE-D3, 101% in HSE06-D3 and 93% in ωB97M-V. All but one of those cases set a powder against the best site of a small patch of glass, which has deep hollows and strained Si. They leave out additions across a Si–O bond, by a rule made after the first results. On quartz, the one crystal, r²SCAN+rVV10's error was 5%. In 76 adsorptions of molecules on silicon and, less often, its oxide and nitride, mostly weak ones, the mean differences from our values corrected to CCSD(T) were 8% (0.05 eV) for r²SCAN+rVV10, 10% for rev-vdW-DF2, 12% for ωB97M-V, 15% for RPBE-D3 and 17% for HSE06-D3. In 70 random cases, two searches that were at least as thorough as this one differed by over 0.05 eV in five (by up to 1.2 eV, or about 50%), and in a sixth only one of them found a minimum with the molecule whole. So a lower structure is missed in a few per cent or more. In 25 cases, 1.3 to 2 times the area moved the energy by 0.02 eV on average (1%), and 0.19 at most. In 27 cases on nine crystalline faces, a slab half as thick again moved it by 0.01 eV on average (1%) and 0.08 at most, but on rutile TiO₂(110) the thickness moved it by up to 0.3 eV (12%). ", "notes": ["This is one patch of 1.5 nm² of one glass, whose sites differ from each other and from other patches'. It has strained small rings, and hollows about 5 Å deep. Its two silanols are a vicinal pair, with no hydrogen bond. One top Si is strongly flattened, and may be unusually reactive.", "The energies here count from a higher, metastable form."], "in_r²SCAN+rVV10": {"geometry": {"about": "A bond here is a distance within 0.4 Å of the sum of two covalent radii, or 0.3 Å with H.", "binding": "Its N is bonded to 1 Si of the surface.", "bonds_to_the_surface": {"adsorbate N (which had bonds to 2 C and 1 H) to surface Si (which had bonds to 4 O)": {"ang": [1.9], "bond_index_ICOBI": [0.51]}}, "height_of_its_lowest_N_over_the_outermost_O_ang": 0.43, "its_most_changed_bonds_free_and_adsorbed_ang": {"C–N": [[1.452, 1.488], [1.452, 1.485]], "C–H": [[1.103, 1.086], [1.103, 1.089], [1.09, 1.088], [1.092, 1.09]]}, "angles_free_and_adsorbed_deg": {"at its bonded N": [[109.4, 109.4, 112.1], [107.0, 108.6, 111.7]]}, "largest_move_in_the_slab_but_for_H_ang": {"O": 0.39}, "shortest_distance_to_its_periodic_images_ang": 8.42}, "parts_of_the_energy_eV": {"straining_the_slab": 1.05, "straining_the_adsorbate": 0.08, "joining_the_two_in_those_shapes": -3.12}, "rVV10's_term_within_the_whole_eV": -0.25, "bader_charges_e": {"net_on_the_adsorbate's_atoms": 0.07, "at_its_closest_bonds_before_and_after": {"adsorbate N (which had bonds to 2 C and 1 H)": [-1.03, -1.26], "surface Si (which had bonds to 4 O)": [3.31, 3.31]}}, "dipole_of_the_free_adsorbate_debye": 0.97, "shift_of_the_vacuum_level_on_adsorption_eV": -1.08, "other_relaxed_structures": [{"binding": "Its N is bonded to 1 Si of the surface.", "closest_bonds": ["adsorbate N (which had bonds to 2 C and 1 H) to surface Si (which had bonds to 4 O), 1.91 Å"], "energy_from_the_same_zero_eV": -1.95}], "structure": {"about": "In Å, from the slab's nearest atom, with z along the outward normal.", "cell_ang": [[12.048, 0.0, 0.0], [-0.184, 12.041, 0.0], [0.0, 0.0, 31.0]], "adsorbate": ["C 0.77 -1.51 2.32", "N 0.73 -0.14 1.75", "C 2.05 0.53 1.83", "H -0.20 -1.98 2.18", "H 1.52 -2.08 1.80", "H 1.01 -1.45 3.38", "H 0.08 0.42 2.30", "H 1.95 1.57 1.51", "H 2.74 0.02 1.16", "H 2.43 0.48 2.85"], "nearest_atoms_of_the_slab": ["Si 0.00 0.00 0.00", "O -0.73 1.49 0.55", "O 0.96 -1.37 -0.48", "O -1.52 -0.82 0.14", "O 1.00 0.99 -0.95", "O 2.88 -4.74 0.97", "O 3.16 -0.66 -1.92", "O 2.64 4.71 1.49", "O 3.08 -3.03 -0.92", "Si 2.12 -1.84 -1.50", "Si -2.07 2.28 0.20", "Si 4.02 -3.97 0.01", "H 3.54 4.89 1.79", "O 5.65 -0.89 -1.11", "O -3.26 1.12 0.48", "Si 4.68 -0.20 -2.22"]}}, "orbital_levels_from_the_vacuum_eV": {"about": "A thin slab's edges differ from a thick crystal's, and may be those of either face. An empty level within 1.2 eV of the vacuum is left out.", "r²SCAN+rVV10": {"clean_slab_over_the_whole_zone": {"highest_filled": -8.0, "lowest_empty": -2.19}, "free_adsorbate": {"highest_filled": -5.28}, "with_the_adsorbate_on_the_mesh": {"highest_filled": -6.5, "shares_of_those_on_the_adsorbate": [0.01]}}, "HSE06": {"clean_slab_over_the_whole_zone": {"highest_filled": -8.93, "lowest_empty": -2.01}, "free_adsorbate": {"highest_filled": -6.07}, "with_the_adsorbate_on_the_mesh": {"highest_filled": -7.39, "shares_of_those_on_the_adsorbate": [0.01]}}}, "runs_below": "They are those on the slab with its adsorbate, and any that ran out of memory. The references' had like inputs, and are left out with their warnings. The first steps were stopped after six on purpose, which the DFT code can call a failure.", "run_times": ["search for poses with the learned potential PET-MAD-S 1.6.0 and D3 (105 atoms): 980 s on 16 vCPUs (Intel Xeon).", "r²SCAN+rVV10 first steps from several poses in the DFT code, 2 runs (105 atoms): 323 to 341 s each on 8 vCPUs (AMD EPYC).", "r²SCAN+rVV10 relaxation, 4 runs (105 atoms): 141 to 284 s each on 8 vCPUs (AMD EPYC, Intel Xeon).", "r²SCAN+rVV10 single point, 2 runs (105 atoms): 168 to 253 s each on 8 vCPUs (AMD EPYC).", "rev-vdW-DF2 and RPBE single points (105 atoms): 48 s on 8 vCPUs (AMD EPYC).", "HSE06 single point (105 atoms): 14 s on one H200.", "ωB97M-V single point (105 atoms): 19 s on one H200."]}